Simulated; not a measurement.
{"material": "ZnSe/GaAs₀.₉₃₇₅Sb₀.₀₆₂₅ on GaAs(110)", "family": "junctions between semiconductors of different families", "design": {"substrate": "GaAs", "face": "110", "first": "ZnSe", "second": "GaAs0.9375Sb0.0625"}, "junction": "ZnSe/GaAs₀.₉₃₇₅Sb₀.₀₆₂₅ on GaAs(110)", "substrate": "GaAs", "face": "110", "method": "VASP. Each layer is strained to the substrate's lattice and relaxed in r²SCAN+rVV10. Its band edges are HSE06's, plus the shift that spin–orbit coupling gives the valence edge in r²SCAN. A superlattice of the two, relaxed in r²SCAN, lines them up. An alloy's conduction edge is the centre of its lowest unfolded valley. Its valence edge comes from the centre of its cell's three top levels, split again by the standard three-band formula, with its parents' calculated splitting under this strain and the cell's own strength of spin–orbit coupling.", "check_against_measurements": {"summary": "Against 14 measured junctions between families, the barrier for holes missed by 0.38 eV on average and by up to 0.75. Ten have germanium or its tin alloy as one side, six of them from one laboratory, and all ten steps came out too large in size. Only two join a III–V to a II–VI, and both came out about 0.2 eV too small. The other two, with silicon and copper chloride, came out 0.6 eV too small, and silicon-rich layers were left out of these rules after that was seen. Ten were measured on (001), where the offset depends on the interface's make-up, and all were calculated on (110). Barriers for electrons missed by 0.34 on average, their changes were no better than predicting none, and the gaps weren't scored.", "properties": {"barrier for holes": {"bar": "missed, with values 0.38 eV off on average against a bar of 0.34, though its error in a change is 0.17 where predicting no change has 0.49", "least_change_taken_as_resolved": "0.65 eV"}}, "failed": {"barrier for electrons": "an error in a change of 0.34 eV, against a bar of 0.17 and 0.33 for predicting no change"}}, "limits": "The atoms are at rest and the interfaces abrupt. Each layer is taken as coherent and uniform, whether or not it could be grown so. This method's gaps are mostly too small, by up to about 0.3 eV in cubic III–V compounds, 0.5 in cubic II–VI ones and 0.9 in ZnO, so it can close a narrow gap that is really open. Real interfaces between families mix and dope each other, which is left out. Against the centre of the top levels in cells of 256 atoms, in r²SCAN without spin–orbit coupling, an alloy's valence edge was mostly within 0.04 eV, but up to 0.12 too low in alloys of very unlike anions, whose highest, partly localised level lay up to 0.18 above it. The small cell also mixes the valleys, so the conduction edge can lie 0.3 eV above the cell's lowest level, and is then uncertain by about 0.1.", "definition": "A barrier is the step in energy that a carrier meets in passing from the first layer into the second, as the mean of the superlattice's two interfaces. For electrons it is the second layer's conduction edge less the first's, and for holes the first layer's valence edge less the second's.", "barriers_eV": {"HSE06": {"electrons": -0.096, "holes": -1.083}, "HSE06 with spin–orbit coupling": {"electrons": -0.096, "holes": -1.075}}, "alignment_as_calculated": "of type I, with both carriers in the second layer, though its smaller barrier is near enough to zero for the method's error to change the type", "first_layer": {"material": "ZnSe", "cell": "four atoms", "unstrained_a_by_Vegards_law_A": 5.647, "mean_strain_in_plane_percent": 0.07, "strain_along_growth_axis_percent": -0.04, "mean_tensile_stress_in_plane_GPa": 0.1, "mean_bond_lengths_A": {"Zn–Se": 2.446}, "band_gap_eV": {"HSE06": 2.44, "HSE06 with spin–orbit coupling": 2.318}, "HSE06_valleys_above_conduction_edge_eV": {"Γ": [-0.0], "L": [1.22, 1.22, 1.23, 1.23], "X": [1.39, 1.39, 1.39], "Δ": [1.51, 1.51, 1.51]}, "r2SCAN_splitting_of_top_two_valence_bands_eV": 0.003, "structure_before_relaxing": {"cell_A": [[3.996, 0.0, 0.0], [0.0, 5.651, 0.0], [0.0, 0.0, 3.991]], "symbols": ["Zn", "Se", "Zn", "Se"], "positions_A": [[0.0, 0.0, 0.998], [0.0, 1.413, 2.994], [1.998, 2.826, 2.994], [1.998, 4.238, 0.998]]}, "structure_after_relaxing": {"cell_A": [[3.996, 0.0, 0.0], [0.0, 5.651, 0.0], [0.0, 0.0, 3.991]], "symbols": ["Zn", "Se", "Zn", "Se"], "positions_A": [[0.0, 0.0, 0.998], [0.0, 1.413, 2.994], [1.998, 2.826, 2.994], [1.998, 4.238, 0.998]]}}, "second_layer": {"material": "GaAs0.9375Sb0.0625", "cell": "one special quasirandom structure of 32 atoms", "unstrained_a_by_Vegards_law_A": 5.68, "mean_strain_in_plane_percent": -0.51, "strain_along_growth_axis_percent": 0.28, "mean_tensile_stress_in_plane_GPa": -0.8, "mean_bond_lengths_A": {"Ga–As": 2.446, "Ga–Sb": 2.57}, "band_gap_eV": {"HSE06": 1.261, "HSE06 with spin–orbit coupling": 1.146}, "HSE06_valleys_above_conduction_edge_eV": {"Γ": [0.0], "L": [0.39, 0.39, 0.31, 0.31], "Δ": [0.65, 0.65, 0.61], "X": [0.7, 0.7, 0.65]}, "splitting_of_top_two_valence_bands_from_its_parents_under_this_strain_eV": 0.039, "small_cells_own_highest_level_above_the_valence_edge_eV": -0.001, "structure_before_relaxing": {"cell_A": [[7.992, 0.0, 0.0], [0.0, 11.302, 0.0], [0.0, 0.0, 8.057]], "symbols": ["Ga", "As", "Ga", "As", "Ga", "As", "Ga", "As", "Ga", "As", "Ga", "As", "Ga", "As", "Ga", "As", "Ga", "As", "Ga", "As", "Ga", "As", "Ga", "As", "Ga", "As", "Ga", "As", "Ga", "As", "Ga", "Sb"], "positions_A": [[0.0, 0.0, 1.007], [0.0, 1.413, 3.022], [1.998, 2.826, 3.022], [1.998, 4.238, 1.007], [0.0, 0.0, 5.036], [0.0, 1.413, 7.05], [1.998, 2.826, 7.05], [1.998, 4.238, 5.036], [0.0, 5.651, 1.007], [0.0, 7.064, 3.022], [1.998, 8.476, 3.022], [1.998, 9.889, 1.007], [0.0, 5.651, 5.036], [0.0, 7.064, 7.05], [1.998, 8.476, 7.05], [1.998, 9.889, 5.036], [3.996, 0.0, 1.007], [3.996, 1.413, 3.022], [5.994, 2.826, 3.022], [5.994, 4.238, 1.007], [3.996, 0.0, 5.036], [3.996, 1.413, 7.05], [5.994, 2.826, 7.05], [5.994, 4.238, 5.036], [3.996, 5.651, 1.007], [3.996, 7.064, 3.022], [5.994, 8.476, 3.022], [5.994, 9.889, 1.007], [3.996, 5.651, 5.036], [3.996, 7.064, 7.05], [5.994, 8.476, 7.05], [5.994, 9.889, 5.036]]}, "structure_after_relaxing": {"cell_A": [[7.992, 0.0, 0.0], [0.0, 11.302, 0.0], [0.0, 0.0, 8.055]], "symbols": ["Ga", "As", "Ga", "As", "Ga", "As", "Ga", "As", "Ga", "As", "Ga", "As", "Ga", "As", "Ga", "As", "Ga", "As", "Ga", "As", "Ga", "As", "Ga", "As", "Ga", "As", "Ga", "As", "Ga", "As", "Ga", "Sb"], "positions_A": [[0.003, 0.001, 1.007], [0.016, 1.436, 3.004], [1.998, 2.853, 3.004], [1.998, 4.237, 1.007], [0.087, 0.082, 5.035], [0.016, 1.436, 7.065], [1.998, 2.853, 7.065], [1.998, 4.235, 5.035], [0.014, 5.63, 1.007], [0.017, 7.035, 3.005], [1.998, 8.481, 3.016], [1.998, 9.887, 1.007], [0.0, 5.65, 5.035], [0.017, 7.035, 7.064], [1.998, 8.481, 7.053], [1.998, 9.888, 5.035], [3.992, 0.001, 1.007], [3.98, 1.436, 3.004], [5.994, 2.831, 3.021], [5.994, 4.234, 1.007], [3.908, 0.082, 5.035], [3.98, 1.436, 7.065], [5.994, 2.831, 7.048], [5.994, 4.236, 5.035], [3.982, 5.63, 1.007], [3.979, 7.035, 3.005], [5.994, 8.401, 2.934], [5.994, 9.883, 1.007], [3.995, 5.65, 5.035], [3.979, 7.035, 7.064], [5.994, 8.401, 7.135], [5.994, 9.886, 5.035]]}}, "superlattice_before_relaxing": {"cell_A": [[7.992, 0.0, 0.0], [0.0, 11.302, 0.0], [0.0, 0.0, 32.076]], "symbols": ["Zn", "Se", "Zn", "Se", "Zn", "Se", "Zn", "Se", "Zn", "Se", "Zn", "Se", "Zn", "Se", "Zn", "Se", "Zn", "Se", "Zn", "Se", "Zn", "Se", "Zn", "Se", "Zn", "Se", "Zn", "Se", "Zn", "Se", "Zn", "Se", "Zn", "Se", "Zn", "Se", "Zn", "Se", "Zn", "Se", "Zn", "Se", "Zn", "Se", "Zn", "Se", "Zn", "Se", "Zn", "Se", "Zn", "Se", "Zn", "Se", "Zn", "Se", "Zn", "Se", "Zn", "Se", "Zn", "Se", "Zn", "Se", "Ga", "As", "Ga", "As", "Ga", "As", "Ga", "As", "Ga", "As", "Ga", "As", "Ga", "As", "Ga", "As", "Ga", "As", "Ga", "As", "Ga", "As", "Ga", "As", "Ga", "As", "Ga", "As", "Ga", "As", "Ga", "Sb", "Ga", "As", "Ga", "As", "Ga", "As", "Ga", "As", "Ga", "As", "Ga", "As", "Ga", "As", "Ga", "As", "Ga", "As", "Ga", "As", "Ga", "As", "Ga", "As", "Ga", "As", "Ga", "As", "Ga", "As", "Ga", "Sb"], "positions_A": [[0.0, 0.0, 0.998], [0.0, 1.413, 2.994], [1.998, 2.826, 2.994], [1.998, 4.238, 0.998], [0.0, 0.0, 4.989], [0.0, 1.413, 6.985], [1.998, 2.826, 6.985], [1.998, 4.238, 4.989], [0.0, 0.0, 8.981], [0.0, 1.413, 10.976], [1.998, 2.826, 10.976], [1.998, 4.238, 8.981], [0.0, 0.0, 12.972], [0.0, 1.413, 14.968], [1.998, 2.826, 14.968], [1.998, 4.238, 12.972], [0.0, 5.651, 0.998], [0.0, 7.064, 2.994], [1.998, 8.476, 2.994], [1.998, 9.889, 0.998], [0.0, 5.651, 4.989], [0.0, 7.064, 6.985], [1.998, 8.476, 6.985], [1.998, 9.889, 4.989], [0.0, 5.651, 8.981], [0.0, 7.064, 10.976], [1.998, 8.476, 10.976], [1.998, 9.889, 8.981], [0.0, 5.651, 12.972], [0.0, 7.064, 14.968], [1.998, 8.476, 14.968], [1.998, 9.889, 12.972], [3.996, 0.0, 0.998], [3.996, 1.413, 2.994], [5.994, 2.826, 2.994], [5.994, 4.238, 0.998], [3.996, 0.0, 4.989], [3.996, 1.413, 6.985], [5.994, 2.826, 6.985], [5.994, 4.238, 4.989], [3.996, 0.0, 8.981], [3.996, 1.413, 10.976], [5.994, 2.826, 10.976], [5.994, 4.238, 8.981], [3.996, 0.0, 12.972], [3.996, 1.413, 14.968], [5.994, 2.826, 14.968], [5.994, 4.238, 12.972], [3.996, 5.651, 0.998], [3.996, 7.064, 2.994], [5.994, 8.476, 2.994], [5.994, 9.889, 0.998], [3.996, 5.651, 4.989], [3.996, 7.064, 6.985], [5.994, 8.476, 6.985], [5.994, 9.889, 4.989], [3.996, 5.651, 8.981], [3.996, 7.064, 10.976], [5.994, 8.476, 10.976], [5.994, 9.889, 8.981], [3.996, 5.651, 12.972], [3.996, 7.064, 14.968], [5.994, 8.476, 14.968], [5.994, 9.889, 12.972], [0.003, 0.001, 16.972], [0.016, 1.436, 18.969], [1.998, 2.853, 18.969], [1.998, 4.237, 16.972], [0.087, 0.082, 21.0], [0.016, 1.436, 23.031], [1.998, 2.853, 23.031], [1.998, 4.235, 21.0], [0.014, 5.63, 16.972], [0.017, 7.035, 18.971], [1.998, 8.481, 18.982], [1.998, 9.887, 16.972], [0.0, 5.65, 21.0], [0.017, 7.035, 23.029], [1.998, 8.481, 23.018], [1.998, 9.888, 21.0], [3.992, 0.001, 16.972], [3.98, 1.436, 18.969], [5.994, 2.831, 18.986], [5.994, 4.234, 16.972], [3.908, 0.082, 21.0], [3.98, 1.436, 23.031], [5.994, 2.831, 23.013], [5.994, 4.236, 21.0], [3.982, 5.63, 16.972], [3.979, 7.035, 18.971], [5.994, 8.401, 18.9], [5.994, 9.883, 16.972], [3.995, 5.65, 21.0], [3.979, 7.035, 23.029], [5.994, 8.401, 23.1], [5.994, 9.886, 21.0], [0.003, 0.001, 25.028], [0.016, 1.436, 27.025], [1.998, 2.853, 27.025], [1.998, 4.237, 25.028], [0.087, 0.082, 29.055], [0.016, 1.436, 31.086], [1.998, 2.853, 31.086], [1.998, 4.235, 29.055], [0.014, 5.63, 25.028], [0.017, 7.035, 27.026], [1.998, 8.481, 27.037], [1.998, 9.887, 25.028], [0.0, 5.65, 29.055], [0.017, 7.035, 31.085], [1.998, 8.481, 31.074], [1.998, 9.888, 29.055], [3.992, 0.001, 25.028], [3.98, 1.436, 27.025], [5.994, 2.831, 27.042], [5.994, 4.234, 25.028], [3.908, 0.082, 29.055], [3.98, 1.436, 31.086], [5.994, 2.831, 31.069], [5.994, 4.236, 29.055], [3.982, 5.63, 25.028], [3.979, 7.035, 27.026], [5.994, 8.401, 26.955], [5.994, 9.883, 25.028], [3.995, 5.65, 29.055], [3.979, 7.035, 31.085], [5.994, 8.401, 31.156], [5.994, 9.886, 29.055]]}, "superlattice_after_relaxing": {"cell_A": [[7.992, 0.0, 0.0], [0.0, 11.302, 0.0], [0.0, 0.0, 32.076]], "symbols": ["Zn", "Se", "Zn", "Se", "Zn", "Se", "Zn", "Se", "Zn", "Se", "Zn", "Se", "Zn", "Se", "Zn", "Se", "Zn", "Se", "Zn", "Se", "Zn", "Se", "Zn", "Se", "Zn", "Se", "Zn", "Se", "Zn", "Se", "Zn", "Se", "Zn", "Se", "Zn", "Se", "Zn", "Se", "Zn", "Se", "Zn", "Se", "Zn", "Se", "Zn", "Se", "Zn", "Se", "Zn", "Se", "Zn", "Se", "Zn", "Se", "Zn", "Se", "Zn", "Se", "Zn", "Se", "Zn", "Se", "Zn", "Se", "Ga", "As", "Ga", "As", "Ga", "As", "Ga", "As", "Ga", "As", "Ga", "As", "Ga", "As", "Ga", "As", "Ga", "As", "Ga", "As", "Ga", "As", "Ga", "As", "Ga", "As", "Ga", "As", "Ga", "As", "Ga", "Sb", "Ga", "As", "Ga", "As", "Ga", "As", "Ga", "As", "Ga", "As", "Ga", "As", "Ga", "As", "Ga", "As", "Ga", "As", "Ga", "As", "Ga", "As", "Ga", "As", "Ga", "As", "Ga", "As", "Ga", "As", "Ga", "Sb"], "positions_A": [[0.002, 0.0, 0.928], [-0.003, 1.327, 2.999], [1.998, 2.726, 3.006], [1.998, 4.19, 1.037], [-0.001, -0.073, 5.0], [0.0, 1.344, 6.991], [1.998, 2.755, 6.984], [1.998, 4.163, 4.985], [0.001, -0.07, 8.986], [0.001, 1.342, 10.987], [1.998, 2.754, 10.972], [1.998, 4.167, 8.978], [0.001, -0.081, 12.979], [-0.003, 1.356, 14.977], [1.998, 2.804, 15.013], [1.998, 4.159, 12.966], [0.009, 5.635, 0.957], [-0.001, 6.989, 3.005], [1.998, 8.397, 2.988], [1.998, 9.841, 0.988], [0.001, 5.578, 4.998], [0.001, 6.992, 6.992], [1.998, 8.406, 6.98], [1.998, 9.818, 4.981], [0.001, 5.578, 8.986], [0.001, 6.989, 10.986], [1.998, 8.404, 10.975], [1.998, 9.818, 8.978], [0.0, 5.569, 12.98], [-0.002, 7.021, 14.968], [1.998, 8.475, 15.036], [1.998, 9.811, 12.973], [3.994, 0.0, 0.928], [3.999, 1.327, 2.999], [5.994, 2.742, 2.987], [5.994, 4.19, 0.993], [3.996, -0.073, 5.0], [3.996, 1.344, 6.991], [5.994, 2.756, 6.978], [5.994, 4.166, 4.978], [3.995, -0.07, 8.986], [3.995, 1.342, 10.987], [5.994, 2.754, 10.976], [5.994, 4.166, 8.978], [3.995, -0.081, 12.979], [3.999, 1.356, 14.977], [5.994, 2.819, 15.039], [5.994, 4.158, 12.976], [3.987, 5.635, 0.957], [3.997, 6.989, 3.005], [5.994, 8.398, 3.02], [5.994, 9.842, 1.039], [3.995, 5.578, 4.998], [3.995, 6.992, 6.992], [5.994, 8.402, 6.991], [5.994, 9.819, 5.003], [3.995, 5.578, 8.986], [3.995, 6.989, 10.986], [5.994, 8.399, 10.964], [5.994, 9.82, 8.978], [3.996, 5.569, 12.98], [3.998, 7.021, 14.968], [5.994, 8.481, 14.991], [5.994, 9.818, 12.943], [0.001, -0.003, 17.062], [0.018, 1.524, 18.976], [1.998, 2.949, 18.962], [1.998, 4.263, 16.923], [0.086, 0.153, 20.997], [0.014, 1.509, 23.025], [1.998, 2.925, 23.028], [1.998, 4.312, 21.002], [0.009, 5.635, 17.031], [0.018, 7.112, 18.967], [1.998, 8.562, 18.993], [1.998, 9.918, 16.972], [-0.001, 5.726, 20.999], [0.016, 7.113, 23.024], [1.998, 8.556, 23.023], [1.998, 9.962, 21.01], [3.995, -0.003, 17.062], [3.978, 1.524, 18.976], [5.994, 2.917, 19.0], [5.994, 4.266, 16.968], [3.91, 0.153, 20.997], [3.982, 1.509, 23.025], [5.994, 2.905, 23.02], [5.994, 4.311, 21.013], [3.987, 5.635, 17.031], [3.977, 7.112, 18.967], [5.994, 8.477, 18.867], [5.994, 9.921, 16.917], [3.997, 5.726, 20.999], [3.98, 7.113, 23.024], [5.994, 8.481, 23.095], [5.994, 9.953, 20.982], [0.003, 0.077, 25.021], [0.014, 1.51, 27.013], [1.998, 2.926, 27.025], [1.998, 4.311, 25.026], [0.088, 0.168, 29.047], [0.02, 1.478, 31.091], [1.998, 2.873, 31.02], [1.998, 4.323, 29.048], [0.013, 5.707, 25.02], [0.016, 7.115, 27.014], [1.998, 8.558, 27.033], [1.998, 9.965, 25.027], [-0.001, 5.737, 29.042], [0.022, 7.058, 31.095], [1.998, 8.476, 30.989], [1.998, 9.972, 29.046], [3.993, 0.077, 25.021], [3.981, 1.51, 27.013], [5.994, 2.906, 27.035], [5.994, 4.311, 25.027], [3.907, 0.168, 29.047], [3.976, 1.478, 31.091], [5.994, 2.833, 30.981], [5.994, 4.321, 29.041], [3.982, 5.707, 25.02], [3.98, 7.115, 27.014], [5.994, 8.485, 26.966], [5.994, 9.959, 25.029], [3.996, 5.737, 29.042], [3.974, 7.058, 31.095], [5.994, 8.393, 31.108], [5.994, 9.971, 29.075]]}, "run_times": ["r²SCAN+rVV10 relaxation of a strained layer in VASP, 2 runs (4 to 32 atoms): 47 to 1,578 s each on 16 vCPUs (AMD EPYC).", "r²SCAN and HSE06 levels of a strained layer in VASP, 2 runs (4 to 32 atoms): 163 to 1,995 s each on 16 vCPUs (AMD EPYC).", "r²SCAN levels of a strained layer, without and with spin–orbit coupling, in VASP, 2 runs (4 to 32 atoms): 51 to 589 s each on 16 vCPUs (AMD EPYC, Intel Xeon).", "r²SCAN relaxation of the superlattice in VASP (128 atoms): 1,877 s on 60 vCPUs (AMD EPYC)."]}